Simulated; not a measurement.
{"material": "amorphous SiO₂/largely crystalline HfO₂ with an oxide layer of 75% Eu and 25% Pr", "family": "dipole layers between amorphous silica and largely crystalline hafnia", "design": {"dopant": "Eu", "codopant": "Pr", "share": 25}, "added_cations_1e14_per_cm2": {"Eu": 5.44, "Pr": 1.81}, "method": "Learned potentials made this structure. NEP89 quenched the two films, and PET-MAD relaxed them, and then, with every mass set to 25 u, melted the middle of the stack at 5000 K, held it at 3200 K for 4.5 ps, cooled it to 1400 K in 9 ps and then to 100 K, and relaxed it. r²SCAN in VASP at 420 eV (PAW, Γ point, dipole correction) then relaxed it for up to 12 steps, towards 0.12 eV/Å. Atoms tagged 0 stayed where the potentials put them, and those tagged 2 moved as one body. A threshold shift is the vacuum step of a blank, which is the same stack with a layer of HfO₂, less this stack's. The learned potential is poor for open 4f shells, so it melted Y in place of Eu, and only the DFT relaxation tells the two apart. There Eu is trivalent, with its 4f electrons held in the core, so their levels are left out of the gap. The learned potential is poor for open 4f shells, so it melted La in place of Pr, and only the DFT relaxation tells the two apart. There Pr is trivalent, with its 4f electrons held in the core, so their levels are left out of the gap. Our DFT code has no PAW file of Eu, Gd or Yb with 4f in the core, so VASP calculated these cells. The undoped ones are our DFT code's.", "check_against_measurements": "This method missed its check: for six elements, differences between mean shifts were 0.32 V off, where 0.25 was allowed and predicting no change gives 0.44. That supports a large change's direction, and not its size. The other quantities are unchecked. No measured shift was compared for Eu. No measured shift was compared for Pr.", "limits": "There is no silicon channel, gate metal or fixed charge, and the layer was put at the interface by hand. The potentials have no explicit long-range electrostatics. PET-MAD's energies favour large dipoles more than r²SCAN's do, so it probably exaggerates differences between layers. The slab's free faces can set its gap. The melt's height is fixed by an assumed volume for each oxide, which the added thickness mostly repeats.", "note": "This is one small glass. Its step scatters from glass to glass by 0.6 to 1.2 V, depending on the layer, so only the mean of many is a prediction. A state's shares are of its weight inside VASP's PAW spheres, and another division would give other shares.", "caution": "Some of these results are doubtful; see the notes after them.", "zero_of_the_shifts": "The blank only adds HfO₂ to HfO₂, which should shift nothing, yet its vacuum step lies 0.26 ± 0.05 V from that of the stack with no layer, for an unknown cause. So the zero of these shifts is unsure by about that much, and those from the blank were mostly more negative than the measured ones.", "threshold_shift_of_all_cells_V": {"mean": -0.383, "standard_error": 0.066, "cells": 128, "mean_from_the_stack_with_no_layer": -0.118}, "r2SCAN": {"vacuum_step_hafnia_less_silica_eV": -0.833, "slab_gap_eV": 4.289, "highest_filled_state_shares": {"O": 0.91, "Si": 0.0, "Hf": 0.06, "Eu": 0.02, "Pr": 0.0}, "lowest_empty_state_shares": {"O": 0.17, "Si": 0.02, "Hf": 0.42, "Eu": 0.39, "Pr": 0.01}, "threshold_shift_V": -0.165, "largest_force_left_eV_per_angstrom": 0.356, "dopants": {"Eu": {"effective_coordination_number": 5.5, "oxygen_bond_angstrom": 2.327, "share_of_its_oxygens_on_Si": 0.5, "share_of_its_oxygens_on_Hf": 0.42}, "Pr": {"effective_coordination_number": 5.96, "oxygen_bond_angstrom": 2.474, "share_of_its_oxygens_on_Si": 0.58, "share_of_its_oxygens_on_Hf": 0.33}}, "Si_O_Si_bridges": 42, "oxygens_on_one_Si": 12, "O_O_bonds": 0}, "structure_from_the_learned_potentials": {"cell_angstrom": [10.5, 10.5, 29.0], "elements": "O O Si Si Si Si O Si O O O Si O O O O O O O O Si Si Si Si O O O O O O O Si O O O O O O Si O Si O O O Si Si Si Si O O Si Si Si O O O Si O O O O O O Si Si Si O O O O O O Hf O O O Hf O Hf O O Hf Hf O Hf O O O O Hf O Hf Hf O O O O O O O O O O O O O O O O Hf O O Hf Hf O Hf O O O O Hf Hf Hf O Hf Hf Hf Hf O O O O O O Hf O O O O Hf Hf O O Hf O Eu O Pr Eu O O O O O Eu O Eu O Eu O Pr Eu O O", "tags": "01000011111001110101001001000010001001101101101111101111101100010011000011211122222122212221112211222121211111121222211212121221121122211211212111111111111111111111", "positions_angstrom": [[1.488, 1.186, 6.877], [3.658, 0.981, 12.955], [5.208, 3.607, 6.221], [2.001, 6.512, 8.442], [0.108, 1.765, 7.571], [2.524, 10.424, 6.651], [1.605, 1.638, 11.417], [8.342, 1.294, 11.53], [4.589, 5.146, 10.077], [3.655, 3.323, 11.859], [9.244, 2.019, 15.338], [10.142, 4.735, 7.871], [2.964, 9.984, 8.17], [7.438, 8.176, 10.452], [5.287, 9.506, 9.725], [5.007, 6.603, 15.683], [0.076, 7.246, 5.077], [8.552, 7.402, 12.747], [6.92, 10.474, 6.089], [2.928, 7.762, 14.301], [5.449, 0.636, 6.423], [6.545, 5.991, 6.362], [4.275, 4.86, 11.686], [3.738, 6.014, 6.086], [5.057, 3.62, 7.837], [3.779, 1.21, 10.173], [7.717, 6.801, 5.607], [5.443, 2.107, 5.744], [2.614, 6.814, 5.253], [1.752, 9.341, 5.719], [2.088, 7.248, 9.861], [5.653, 4.68, 8.9], [9.348, 0.839, 7.062], [1.266, 7.563, 7.446], [3.117, 5.845, 12.306], [9.539, 5.99, 7.051], [3.376, 6.123, 7.671], [1.203, 5.878, 14.231], [8.182, 4.177, 10.287], [9.103, 8.836, 6.192], [2.157, 6.777, 13.264], [0.279, 1.496, 9.166], [10.342, 3.314, 7.091], [1.144, 9.68, 10.383], [8.211, 2.7, 14.256], [9.23, 7.217, 6.006], [3.213, 1.764, 11.622], [5.993, 7.84, 15.469], [6.726, 3.833, 9.744], [9.195, 4.384, 9.091], [0.598, 0.708, 10.562], [4.172, 0.146, 9.048], [1.004, 8.094, 10.738], [7.959, 1.448, 13.119], [8.16, 5.608, 11.096], [1.35, 7.81, 12.282], [8.579, 7.268, 11.169], [7.96, 9.428, 8.286], [9.767, 0.546, 11.451], [7.357, 0.401, 10.584], [6.523, 4.466, 5.795], [3.907, 4.44, 5.658], [3.986, 0.092, 5.904], [6.961, 9.541, 9.691], [1.427, 7.761, 5.829], [8.323, 10.082, 6.86], [5.571, 4.964, 12.624], [10.002, 7.544, 10.423], [5.176, 6.732, 5.896], [1.083, 5.178, 8.482], [6.45, 5.825, 8.013], [5.37, 0.556, 8.043], [7.47, 1.676, 19.777], [1.723, 2.203, 15.066], [7.524, 4.208, 22.1], [2.198, 0.379, 20.193], [5.57, 9.56, 18.543], [9.325, 8.156, 20.156], [7.524, 7.989, 23.479], [0.529, 6.742, 21.898], [4.024, 4.213, 22.11], [5.775, 5.324, 22.384], [4.022, 7.992, 23.485], [9.23, 0.375, 20.223], [5.774, 0.08, 22.392], [0.524, 4.212, 22.11], [9.274, 1.443, 23.872], [5.755, 0.332, 20.252], [2.273, 1.448, 23.879], [4.024, 2.744, 23.503], [5.774, 1.445, 23.87], [0.622, 7.023, 19.744], [7.639, 6.948, 19.759], [0.439, 8.456, 18.193], [2.274, 9.14, 23.916], [2.274, 3.892, 23.923], [4.114, 3.086, 18.16], [4.787, 0.933, 15.603], [9.27, 3.888, 23.921], [0.527, 9.466, 22.1], [4.016, 1.494, 21.916], [5.654, 8.968, 14.336], [2.273, 6.697, 23.863], [6.08, 8.911, 16.724], [7.523, 1.49, 21.914], [2.258, 2.894, 19.929], [7.386, 3.026, 18.151], [5.722, 5.574, 20.296], [3.816, 8.259, 18.101], [5.738, 4.293, 18.71], [2.314, 5.57, 20.248], [4.012, 6.742, 21.899], [9.27, 9.592, 18.605], [0.526, 7.99, 23.484], [5.776, 9.136, 23.911], [2.274, 0.086, 22.397], [7.524, 9.463, 22.093], [2.271, 8.182, 20.034], [9.278, 9.678, 16.348], [4.022, 9.467, 22.1], [2.232, 9.614, 18.456], [0.524, 2.743, 23.504], [3.98, 1.741, 19.796], [9.275, 6.693, 23.852], [0.499, 1.864, 19.788], [9.274, 5.324, 22.384], [2.274, 5.33, 22.388], [3.966, 6.954, 19.79], [3.984, 0.307, 18.362], [5.777, 3.89, 23.922], [9.207, 2.851, 19.924], [7.386, 0.218, 18.254], [5.772, 6.696, 23.85], [0.526, 1.495, 21.917], [7.524, 2.741, 23.5], [4.11, 5.622, 18.265], [7.36, 5.53, 18.319], [9.273, 9.133, 23.909], [0.481, 3.349, 18.102], [9.05, 4.267, 18.354], [9.276, 0.08, 22.393], [2.164, 9.753, 16.319], [7.522, 6.736, 21.896], [2.334, 4.338, 18.397], [9.553, 5.176, 16.589], [9.242, 7.382, 16.352], [8.104, 7.987, 18.057], [4.009, 2.873, 14.941], [7.421, 5.697, 13.452], [5.828, 8.052, 19.813], [1.329, 6.119, 18.016], [2.566, 4.504, 16.288], [8.895, 4.085, 13.789], [6.73, 2.832, 14.892], [3.656, 9.894, 14.518], [0.459, 0.55, 18.216], [2.986, 6.716, 16.36], [7.458, 7.148, 15.2], [0.495, 4.074, 15.275], [5.758, 2.855, 20.128], [7.022, 0.402, 15.65], [0.457, 0.658, 16.009], [8.576, 2.852, 11.105], [9.396, 5.582, 19.963]]}, "structure_after_r2SCAN": {"cell_angstrom": [10.5, 10.5, 29.0], "elements": "O O Si Si Si Si O Si O O O Si O O O O O O O O Si Si Si Si O O O O O O O Si O O O O O O Si O Si O O O Si Si Si Si O O Si Si Si O O O Si O O O O O O Si Si Si O O O O O O Hf O O O Hf O Hf O O Hf Hf O Hf O O O O Hf O Hf Hf O O O O O O O O O O O O O O O O Hf O O Hf Hf O Hf O O O O Hf Hf Hf O Hf Hf Hf Hf O O O O O O Hf O O O O Hf Hf O O Hf O Eu O Pr Eu O O O O O Eu O Eu O Eu O Pr Eu O O", "tags": "01000011111001110101001001000010001001101101101111101111101100010011000011211122222122212221112211222121211111121222211212121221121122211211212111111111111111111111", "positions_angstrom": [[1.488, 1.186, 6.877], [3.989, 1.164, 12.728], [5.208, 3.607, 6.221], [2.001, 6.512, 8.442], [0.108, 1.765, 7.571], [2.524, 10.424, 6.651], [1.637, 1.407, 11.454], [8.334, 1.291, 11.479], [4.609, 5.208, 10.057], [3.349, 3.408, 11.566], [9.513, 2.047, 15.084], [10.142, 4.735, 7.871], [2.964, 9.984, 8.17], [7.444, 8.179, 10.473], [5.273, 9.521, 9.752], [5.472, 6.627, 14.988], [0.076, 7.246, 5.077], [8.739, 7.271, 12.69], [6.92, 10.474, 6.089], [3.346, 7.9, 13.818], [5.449, 0.636, 6.423], [6.545, 5.991, 6.362], [4.12, 4.849, 11.599], [3.738, 6.014, 6.086], [5.057, 3.62, 7.837], [3.738, 1.285, 10.05], [7.717, 6.801, 5.607], [5.443, 2.107, 5.744], [2.614, 6.814, 5.253], [1.752, 9.341, 5.719], [2.096, 7.256, 9.848], [5.653, 4.68, 8.9], [9.348, 0.839, 7.062], [1.266, 7.563, 7.446], [2.942, 5.841, 12.158], [9.539, 5.99, 7.051], [3.376, 6.123, 7.671], [1.345, 6.364, 14.315], [8.149, 4.155, 10.239], [9.103, 8.836, 6.192], [2.246, 6.999, 13.083], [0.274, 1.526, 9.173], [10.342, 3.314, 7.091], [1.005, 9.64, 10.176], [8.53, 2.851, 14.054], [9.23, 7.217, 6.006], [3.203, 1.81, 11.503], [6.525, 7.85, 15.065], [6.695, 3.771, 9.713], [9.171, 4.407, 9.069], [0.565, 0.658, 10.518], [4.172, 0.146, 9.048], [0.926, 8.086, 10.62], [7.985, 1.525, 13.067], [8.02, 5.586, 11.024], [1.285, 7.957, 12.184], [8.578, 7.202, 11.126], [7.96, 9.428, 8.286], [9.749, 0.519, 11.436], [7.337, 0.399, 10.565], [6.523, 4.466, 5.795], [3.907, 4.44, 5.658], [3.986, 0.092, 5.904], [6.959, 9.526, 9.695], [1.427, 7.761, 5.829], [8.323, 10.082, 6.86], [5.319, 4.73, 12.656], [9.976, 7.427, 10.292], [5.176, 6.732, 5.896], [1.083, 5.178, 8.482], [6.45, 5.825, 8.013], [5.37, 0.556, 8.043], [7.904, 1.603, 19.286], [2.155, 2.239, 14.65], [7.946, 4.146, 21.583], [2.617, 0.33, 19.72], [5.971, 9.52, 18.13], [9.782, 8.106, 19.68], [7.947, 7.926, 22.962], [0.951, 6.68, 21.38], [4.446, 4.151, 21.592], [6.197, 5.262, 21.866], [4.444, 7.929, 22.968], [9.66, 0.309, 19.718], [6.197, 0.018, 21.874], [0.946, 4.15, 21.592], [9.696, 1.38, 23.355], [6.184, 0.282, 19.768], [2.695, 1.385, 23.362], [4.446, 2.681, 22.986], [6.196, 1.382, 23.352], [1.05, 6.966, 19.252], [8.103, 6.901, 19.238], [0.909, 8.403, 17.701], [2.696, 9.078, 23.399], [2.696, 3.83, 23.405], [4.512, 3.046, 17.65], [5.429, 1.014, 15.229], [9.693, 3.826, 23.404], [0.949, 9.404, 21.582], [4.439, 1.432, 21.399], [6.333, 9.021, 13.927], [2.695, 6.635, 23.346], [6.458, 8.871, 16.33], [7.945, 1.428, 21.397], [2.677, 2.838, 19.42], [7.797, 2.932, 17.683], [6.081, 5.488, 19.801], [4.26, 8.225, 17.675], [6.153, 4.215, 18.228], [2.747, 5.501, 19.728], [4.434, 6.68, 21.382], [9.714, 9.496, 18.114], [0.948, 7.928, 22.967], [6.198, 9.074, 23.394], [2.696, 0.024, 21.88], [7.946, 9.4, 21.576], [2.695, 8.105, 19.554], [9.727, 9.641, 15.877], [4.444, 9.405, 21.582], [2.659, 9.563, 18.029], [0.946, 2.681, 22.987], [4.39, 1.708, 19.304], [9.697, 6.63, 23.334], [0.922, 1.807, 19.297], [9.696, 5.261, 21.866], [2.696, 5.268, 21.871], [4.42, 6.878, 19.306], [4.396, 0.264, 17.91], [6.199, 3.827, 23.405], [9.636, 2.777, 19.436], [7.823, 0.115, 17.8], [6.194, 6.633, 23.333], [0.948, 1.432, 21.4], [7.946, 2.679, 22.983], [4.547, 5.586, 17.75], [7.766, 5.426, 17.901], [9.695, 9.071, 23.392], [0.915, 3.289, 17.593], [9.441, 4.19, 17.897], [9.698, 0.018, 21.875], [2.663, 9.719, 15.903], [7.944, 6.674, 21.378], [2.75, 4.294, 17.905], [9.89, 5.078, 16.171], [9.972, 7.299, 15.736], [8.638, 7.871, 17.549], [4.491, 2.968, 14.62], [7.382, 5.514, 13.468], [6.288, 7.97, 19.316], [1.704, 6.042, 17.518], [3.033, 4.541, 15.784], [9.329, 4.093, 13.414], [7.116, 3.431, 14.606], [4.265, 9.973, 14.178], [0.909, 0.479, 17.754], [3.428, 6.786, 15.928], [7.93, 7.058, 15.037], [0.899, 4.096, 14.874], [6.166, 2.779, 19.624], [7.604, 0.282, 15.303], [0.942, 0.636, 15.53], [8.584, 2.82, 11.01], [9.832, 5.522, 19.479]]}, "notes_on_the_results": {"known_limit": "Where our DFT code holds a lanthanide's 4f shell in the core, it uses pslibrary's PAW files with an added f projector. That projector was set by agreement with VASP, so a repeat in VASP isn't wholly independent. "}, "run_times": ["melt and quench of 2 cells with the learned potential PET-MAD, 64 runs (164 atoms): 2,054 to 5,279 s each on 4 vCPUs (AMD EPYC, Intel Xeon).", "r²SCAN relaxation in VASP, 128 runs (164 atoms): 1,186 to 5,922 s each on 16 vCPUs (AMD EPYC, Intel Xeon).", "HSE06 single point in VASP, 4 runs (164 atoms): 1,214 to 2,394 s each on 16 vCPUs (AMD EPYC)."]}